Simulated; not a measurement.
{"formula": "HfVFe", "space_group": "Imma", "property": "Bader charges", "method": {"name": "r²SCAN, with Bader's analysis of the density", "program": "our DFT code", "known_error": "In our tests on over 100 crystals, our DFT code's and VASP's mean charges of an element differed by 0.01 e in the median, and by about 0.3 e at most, in perchlorates, where our DFT code's match a calculation with all the electrons."}, "notes": ["A Bader charge is not an oxidation state: in a salt it's usually smaller, and in an alloy it also counts how the atoms share the space.", "Our own script averages the atoms' charges, and gives any maximum of the density on a bond between two like atoms of a non-metal or metalloid to those atoms.", "Electrons between the atoms, as in an electride, count as an atom's unless the density has a maximum there.", "The values leave out spin–orbit coupling.", "The remaining notes are on the crystal's structure and ground state.", "r²SCAN can give a metal moments that are too large, or that the real one lacks, and can choose the wrong order."], "caution": "The crystal's structure or ground state is in some doubt; see the notes after the results.", "values": {"mean_charges_e": {"Hf": 1.18, "V": 0.07, "Fe": -1.25}, "mean_basin_volumes_Å3": {"Hf": 15.1, "V": 13.7, "Fe": 17.0}}, "structure": {"cell": {"a": 5.144, "b": 5.055, "c": 7.055}, "sites": [["Hf", "4e", 0, 0.25, 0.6273], ["V", "4c", 0.25, 0.25, 0.25], ["Fe", "4a", 0, 0, 0]], "relaxed_in": "r²SCAN", "starting_structure": "a calculated one from the Alexandria database"}, "ground_state": {"method": "r²SCAN", "program": "our DFT code", "energy_above_hull_meV_per_atom": 0, "magnetic_order": "ferrimagnetic", "kind_of_order_is_decided_in_this_method": false}, "notes_on_the_results": {"notes": ["The remaining notes are on the crystal's structure and ground state.", "The magnetic order is undecided, since the lowest states are too close to rank with confidence."]}, "run_times": {"this_property": ["Our DFT code, r²SCAN single point with Bader charges (6 atoms, 10×10×10 k-mesh, spin-polarised): 94 s on 4 vCPUs (AMD EPYC)."]}}